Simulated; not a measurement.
{"formula": "Cu5O4(AsO4)2", "space_group": "P-1", "property": "Bader charges", "method": {"name": "r²SCAN, with Bader's analysis of the density", "program": "our DFT code", "known_error": "In our tests on over 100 crystals, our DFT code's and VASP's mean charges of an element differed by 0.01 e in the median, and by about 0.3 e at most, in perchlorates, where our DFT code's match a calculation with all the electrons."}, "notes": ["Sites are numbered by element in the order of the structure's list, and are given only where an element's atoms differ by 0.05 e or more.", "A Bader charge is not an oxidation state: in a salt it's usually smaller, and in an alloy it also counts how the atoms share the space.", "Our own script averages the atoms' charges, and gives any maximum of the density on a bond between two like atoms of a non-metal or metalloid to those atoms.", "The remaining notes are on the crystal's structure and ground state.", "r²SCAN can choose the wrong magnetic order, or give one to a crystal that really has none."], "caution": "The crystal's structure or ground state is in some doubt; see the notes after the results.", "values": {"mean_charges_e": {"Cu": 1.37, "As": 2.79, "O": -1.04}, "charges_of_unlike_sites_e": {"Cu1": 1.31, "Cu2": 1.38, "Cu3": 1.39, "O1": -1.1, "O2": -1.12, "O3": -0.89, "O4": -1.1, "O5": -1.17, "O6": -0.83}, "mean_basin_volumes_Å3": {"Cu": 8.7, "As": 7.9, "O": 13.4}}, "structure": {"cell": {"a": 5.965, "b": 6.039, "c": 7.059, "alpha": 110.98, "beta": 97.99, "gamma": 106.15}, "sites": [["Cu", "1a", 0, 0, 0], ["Cu", "2i", 0.3251, -0.0029, 0.3428], ["Cu", "2i", 0.3323, 0.4985, 0.3182], ["As", "2i", 0.183, 0.4642, 0.8119], ["O", "2i", 0.0036, 0.6178, 0.7468], ["O", "2i", 0.0103, 0.1645, 0.783], ["O", "2i", 0.3119, 0.1708, 0.1771], ["O", "2i", 0.3332, 0.3959, 0.6197], ["O", "2i", 0.347, 0.64, 0.0573], ["O", "2i", 0.3551, 0.8187, 0.5007]], "relaxed_in": "r²SCAN", "starting_structure": "a calculated one from the Alexandria database"}, "ground_state": {"method": "r²SCAN", "program": "our DFT code", "energy_above_hull_meV_per_atom": 68, "magnetic_order": "antiferromagnetic"}, "notes_on_the_results": {"notes": ["The remaining notes are on the crystal's structure and ground state.", "Without a U, the gap in r²SCAN of a compound with moments on an open d shell can be several times too narrow."]}, "run_times": {"this_property": ["Our DFT code, r²SCAN single point with Bader charges (38 atoms, 100 k-points, spin-polarised): 1.7 min on 16 vCPUs (AMD EPYC)."]}}